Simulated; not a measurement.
{"formula": "Zn3BeSe4", "space_group": "P-43m", "property": "orbital make-up of the electronic states", "method": {"name": "r²SCAN, with Löwdin's projections of the states", "program": "our DFT code", "known_error": "In our tests on 61 crystals, our DFT code and VASP agreed within 0.05 eV on a centre and 1 point on a share nine times in ten, but another choice of orbitals often changes a share by 10 to 60% of itself, and typically moves a centre by 0.1 eV, or by 0.3 for an early metal's d and 0.7 for a metal's p."}, "notes": ["Our DFT code projects the states on free atoms' orbitals, made orthogonal by Löwdin's method, and our own script averages over energy, so counts and shares are approximate.", "A shell's centre is the mean energy of the middle 80% of its filled states, over all its element's atoms, and its marks are the means around their 10% and 90% points. Its count includes its share of the bonds, so a formally empty shell has one too.", "In our tests against measurement (in arXiv:1505.05245 and arXiv:2007.11150), r²SCAN put the d states of Zn and Cd 1.6 to 3.2 eV too high.", "Energies are from the valence-band top, and states are counted down to −17 eV. A shell may have gaps between its marks, so its centre is a mean and needn't be a level. Weight in a distant band can pull a mark far out, and the centre too.", "The shares of the highest filled and the lowest empty state are means over any states that are degenerate with them. Those within 0.3 eV can differ, since a flatter band nearby can outweigh that state.", "These states are calculated without spin–orbit coupling, which would split Se 4p.", "The remaining notes are on the crystal's structure and ground state.", "The gap in r²SCAN is typically 20 to 30% too narrow, by our tests."], "caution": "Some of these results are doubtful; see the notes after them.", "structure": {"cell": {"a": 5.54}, "sites": [["Zn", "3c", 0, 0.5, 0.5], ["Be", "1a", 0, 0, 0], ["Se", "4e", 0.2367, 0.2367, 0.2367]], "relaxed_in": "r²SCAN", "starting_structure": "a calculated one, made by putting other elements into a structure from the Materials Project or the Crystallography Open Database and relaxing it with the learned potential PET-OMat"}, "values": {"filled_shells": {"Zn 3d": {"electrons_per_atom": 10.0, "centre_eV": -6.37, "lower_mark_eV": -6.6, "upper_mark_eV": -5.9}, "Se 4p": {"electrons_per_atom": 5.0, "centre_eV": -2.53, "lower_mark_eV": -5.3, "upper_mark_eV": -0.7}}, "shares_within_0.3_eV_of_the_valence_band_top_percent": {"Se 4p": 91, "Zn 3d": 6, "the rest": 3}, "shares_within_0.3_eV_of_the_conduction_band_bottom_percent": {"Se 4p": 8, "the rest": 92}, "shares_of_the_highest_filled_state_percent": {"Se 4p": 92, "Zn 3d": 6, "the rest": 2}, "shares_of_the_lowest_empty_state_percent": {"Se 4p": 2, "the rest": 98}}, "ground_state": {"method": "r²SCAN", "program": "our DFT code", "energy_above_hull_meV_per_atom": 17, "magnetic_order": "none"}, "notes_on_the_results": {"notes": ["At the conduction-band bottom the band is so light that few k-points lie near it, so the shares within 0.3 eV of it may be off by 10 points.", "The rest of the states lies in shells that aren't named, such as most elements' outer s, or in no orbital, as between the atoms. At the conduction-band bottom it is so large that the named shells are a poor description. Most metals' empty p shells aren't projected on, so their neighbours' counts and shares take in part of that weight."]}, "run_times": {"this_property": ["Our DFT code, r²SCAN single point with density of states (8 atoms, 5×5×5 k-mesh, 10×10×10 k-mesh for the density of states): 25 s on 4 vCPUs (AMD EPYC)."]}}